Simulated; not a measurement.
{"formula": "YScOSe2", "space_group": "P4/nmm", "property": "relaxed structure and formation energy", "method": {"name": "r²SCAN", "program": "dft", "known_error": "On compounds other than oxides and halides in our tests, it missed measured formation enthalpies by 0.06 eV per atom and volumes by 1.6% on average. Its competing phases and elements may have used any of our builds. Put on one zero, their energies agreed within 0.13 meV per atom in nine of ten, but about one magnetic run in fifty ended in another state."}, "notes": ["A learned potential took the relaxation's first steps, and DFT finished it. No distortion of lower symmetry was looked for, except any that an order of spins or orbitals brings, so the crystal may be unstable against one.", "The hull is built from a list of measured and predicted phases of these elements, in the same method. Most of those were relaxed by a learned potential and then loosely by DFT, which in a few left the potential's cell as it was.", "In our tests the cohesive energies of 22 transition metals missed by 0.4 eV per atom on average, and a compound carries its elements' errors in proportion.", "A label such as Se1 counts that element's sites, in the structure's order.", "Our list of phases has no other structure of this formula, so none was compared."], "caution": "Some of these results are doubtful; see the notes after them.", "structure": {"origin_choice": 2, "cell": {"a": 3.865, "c": 13.837}, "sites": [["Y", "2c", 0.25, 0.25, 0.0808], ["Sc", "2c", 0.25, 0.25, 0.6204], ["O", "2a", 0.75, 0.25, 0], ["Se", "2c", 0.25, 0.25, 0.4105], ["Se", "2c", 0.25, 0.25, 0.7984]], "relaxed_in": "r²SCAN", "before_relaxation": {"source": "a calculated one from the Alexandria database", "space_group": "P4/nmm", "origin_choice": 2, "cell": {"a": 3.884, "c": 13.953}, "sites": [["Y", "2c", 0.25, 0.25, 0.0814], ["Sc", "2c", 0.25, 0.25, 0.619], ["O", "2a", 0.75, 0.25, 0], ["Se", "2c", 0.25, 0.25, 0.411], ["Se", "2c", 0.25, 0.25, 0.7973]]}}, "values": {"formation_energy_eV_per_atom": -2.625, "energy_above_hull_meV_per_atom": 88, "cohesive_energy_eV_per_atom": 5.83, "band_gap_eV": 0.11, "gap_is_direct": false, "least_direct_gap_eV": 0.17, "density_g_per_cm3": 4.94, "volume_Å3_per_atom": 20.67, "magnetic_order": "none", "dimensions_of_bonding": 3, "is_polar": false, "nearest_neighbours_Å": {"Y–O": 2.23, "Sc–Se": 2.46}, "neighbours": {"Y": "4 O at 2.23 Å and 4 Se at 3.20 Å [1 more Se at 3.91 Å]", "Sc": "6 Se (1 at 2.46, 4 at 2.77 and 1 at 2.90 Å) [ScSe₆ octahedron, uneven bonds, angles 81 to 99°]", "O": "4 Y at 2.23 Å", "Se1": "5 Sc (4 at 2.77 and 1 at 2.90 Å)", "Se2": "1 Sc at 2.46 Å and 4 Y at 3.20 Å"}, "shortest_distances_of_other_pairs_Å": {"Y–Y": 3.53, "Sc–Sc": 3.87}, "lowest_mixture_of_other_formulas": [{"formula": "Y2Se3", "space_group": "Fddd", "share_of_atoms": 0.5, "formation_energy_eV_per_atom": -2.198, "structure_is_from": "the Materials Project"}, {"formula": "Sc2O3", "space_group": "Ia-3", "share_of_atoms": 0.333, "formation_energy_eV_per_atom": -3.857, "structure_is_from": "the Materials Project"}, {"formula": "Sc2Se3", "space_group": "Fddd", "share_of_atoms": 0.167, "formation_energy_eV_per_atom": -1.97, "structure_is_from": "the Materials Project"}], "energy_above_that_mixture_meV_per_atom": 88}, "notes_on_the_results": {"notes": ["With a gap as narrow as this crystal's, r²SCAN can put the wrong valley lowest, as it does in Ge.", "Through its 4 O and 4 Se, Y shares faces with 4 Y, edges with 4 Y, and corners with 4 Y and 4 Sc. Through its 6 Se, Sc shares edges with 8 Sc, and corners with 4 Y and 4 Sc (Sc–Se–Sc 162°).", "The formation energy is relative to hcp Y (ferromagnetic in r²SCAN, unlike the real metal; the moments lower that metal by about 40 meV per Y atom), hcp Sc (ferromagnetic in r²SCAN, unlike the real metal; the moments lower that metal by about 40 meV per Sc atom), O₂ molecules and trigonal Se.", "No moments survive from a start with parallel spins.", "The band gap is indirect, from a point near k = (0.36, 0, 0.05) to Γ. The least direct gap lies at Γ. Here k is in the reciprocal axes of the conventional cell.", "In r²SCAN, a gap as narrow as this crystal's is often half the real one, or less."]}, "run_times": {"relaxation_and_ground_state": ["The learned potential PET-MAD, first guess at the structure, which DFT may not use (10 atoms): 16 s on 4 vCPUs (AMD EPYC).", "r²SCAN single point, 5 runs (10 atoms): from 7 s (64 k-points, light settings) to 14 s (256 k-points) on 4 vCPUs (AMD EPYC), summing to 53 s.", "r²SCAN relaxation (10 atoms, 196 k-points, 6 steps): 8 s on 16 vCPUs (AMD EPYC).", "r²SCAN single point with band energies, 3 runs (10 atoms, 128 k-points): from 9 s (bands at 14 k-points) to 20 s (bands at 86 k-points) on 4 vCPUs (AMD EPYC), summing to 41 s.", "Together these used 9.5 vCPU-minutes."]}}